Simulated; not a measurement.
{"formula": "CsNaSe", "space_group": "P4/nmm", "property": "lattice thermal conductivity", "of": {"temperature_K": 300}, "method": {"name": "the phonons' Boltzmann equation with three-phonon, four-phonon and isotope scattering, and wave-like tunnelling between branches, on forces from r²SCAN+rVV10", "program": "The DFT code, phono3py 4.13 and FourPhonon 1.3, with our own scripts for the force constants", "known_error": "In our test of r²SCAN near 300 K on 44 crystals that are bonded in three dimensions, it lay typically 13% above single crystals' measured values and 50% above polycrystals', and one in ten was off by a factor of 2."}, "notes": ["The conductivity is a mean over directions, for the perfect lattice as it is at 0 K, whether or not that survives to this temperature.", "The force constants were fitted to the forces in 108 randomly displaced supercells, with Born charges found by perturbation theory with r²SCAN.", "The strongest bonds set the cubic forces' share, which says little of a loosely held atom.", "The carriers' medians are weighted by the heat that each mode carries, and that of the free path needn't be the product of the other two. These medians follow whichever modes still carry the heat, so more scattering can raise them.", "Branches are counted from the lowest at each wavevector.", "The phonons' mesh has 2,025 wavevectors, and a listed mode's share of the heat is that of all its equivalent wavevectors together. The modes nearest Γ also stand for the longer waves that the mesh misses, so their shares, and those of the lowest frequencies, depend on the mesh.", "Tunnelling between branches is in the conductivity, and is left out of the shares of the heat and of the medians.", "The grains' walls are taken to scatter every phonon. The values by axis within one grain have the bulk crystal's tunnelling.", "Wavevectors q are in the reciprocal axes of the conventional cell.", "The remaining notes are on the crystal's structure and ground state.", "The gap in r²SCAN+rVV10 is typically 20 to 30% too narrow, by our tests."], "caution": "The crystal's structure or ground state is in some doubt; see the notes after the results.", "structure": {"origin_choice": 2, "cell": {"a": 4.941, "c": 8.062}, "sites": [["Cs", "2c", 0.25, 0.25, 0.3505], ["Na", "2a", 0.75, 0.25, 0], ["Se", "2c", 0.25, 0.25, 0.8045]], "relaxed_in": "r²SCAN+rVV10", "starting_structure": "a measured one from the Crystallography Open Database"}, "values": {"conductivity_W_per_m_K": 1.4, "conductivity_by_axis_W_per_m_K": {"a": 1.6, "b": 1.6, "c": 1.0}, "isotopically_pure_conductivity_W_per_m_K": 1.4, "conductivity_in_100_nm_grains_W_per_m_K": 1.0, "conductivity_by_axis_within_one_100_nm_grain_W_per_m_K": {"a": 1.2, "b": 1.2, "c": 0.71}, "frequency_below_which_heat_is_carried_in_100_nm_grains_cm-1": {"50%": 39, "90%": 162}, "percent_of_heat_by_the_lowest_three_branches_in_100_nm_grains": 61, "lattice_thermal_diffusivity_mm2_per_s": 1.1, "isochoric_heat_capacity_MJ_per_m3_K": 1.23, "heat_carriers": {"median_free_path_nm": 21, "median_speed_km_per_s": 1.5, "median_lifetime_ps": 11, "percent_of_heat_capacity_that_carries_half_the_heat": 1.4}, "frequency_below_which_heat_is_carried_cm-1": {"50%": 30, "90%": 115}, "percent_of_heat_by_frequency_cm-1": {"0 to 20": 33, "20 to 40": 31, "40 to 60": 15, "60 to 80": 4, "80 to 100": 5, "100 to 120": 2, "120 to 140": 0, "140 to 160": 2, "160 to 180": 4, "over 180": 3}, "percent_of_heat_by_branch": {"1": 25, "2": 22, "3": 25, "4": 2, "5": 5, "6": 3, "7 to 18": 19}, "modes_that_carry_the_most_heat": [{"branch": 3, "at": "q = (1/15, 0, 0)", "equivalent_wavevectors": 4, "frequency_cm-1": 14, "speed_km_per_s": 3.0, "lifetime_ps": 96, "percent_of_heat": 5.2}, {"branch": 3, "at": "q = (1/15, 0, 1/9)", "equivalent_wavevectors": 8, "frequency_cm-1": 19, "speed_km_per_s": 2.9, "lifetime_ps": 41, "percent_of_heat": 3.4}, {"branch": 1, "at": "q = (1/15, 0, 1/9)", "equivalent_wavevectors": 8, "frequency_cm-1": 10, "speed_km_per_s": 1.5, "lifetime_ps": 130, "percent_of_heat": 2.9}, {"branch": 3, "at": "q = (0, 0, 1/9)", "equivalent_wavevectors": 2, "frequency_cm-1": 13, "speed_km_per_s": 2.8, "lifetime_ps": 110, "percent_of_heat": 2.4}, {"branch": 2, "at": "q = (1/15, 1/15, 0)", "equivalent_wavevectors": 4, "frequency_cm-1": 12, "speed_km_per_s": 1.9, "lifetime_ps": 120, "percent_of_heat": 2.1}, {"branch": 2, "at": "q = (1/15, 1/15, 1/9)", "equivalent_wavevectors": 8, "frequency_cm-1": 14, "speed_km_per_s": 1.8, "lifetime_ps": 58, "percent_of_heat": 1.7}, {"branch": 3, "at": "q = (1/15, 1/15, 1/9)", "equivalent_wavevectors": 8, "frequency_cm-1": 23, "speed_km_per_s": 2.9, "lifetime_ps": 22, "percent_of_heat": 1.6}, {"branch": 3, "at": "q = (1/15, 1/15, 0)", "equivalent_wavevectors": 4, "frequency_cm-1": 20, "speed_km_per_s": 3.0, "lifetime_ps": 31, "percent_of_heat": 1.4}], "heat_capacity_weighted_anharmonic_linewidth_percent_of_frequency": 3.2, "cubic_forces_at_classical_thermal_displacements_percent_of_harmonic": 25, "four_phonon_percent_of_heat_carrying_phonons_scattering": 13, "tunnelling_percent_of_conductivity": 5}, "ground_state": {"method": "r²SCAN+rVV10", "program": "dft", "energy_above_hull_meV_per_atom": 0, "magnetic_order": "none"}, "notes_on_the_results": {"notes": ["The conductivity would be 16% higher without four-phonon scattering, and unchanged in the relaxation-time approximation.", "Our own correction for the longest sound waves, which phono3py's mesh samples poorly, gives 10% of the conductivity.", "Tunnelling isn't calculated again for the mean values without four-phonon scattering, with one isotope of each element and in grains, but is held at 0.07 W/(m K).", "By the fitted force constants, the lowest optical mode at Γ is 51 cm⁻¹, moving the atoms mostly perpendicular to c, with 94% of its kinetic energy on Cs; and the lowest mode of the waves that double the cell, at Z, is 22 cm⁻¹, moving the atoms mostly perpendicular to c, with 45% of its kinetic energy on Cs, 42% on Se and 12% on Na. Under 40 cm⁻¹ the fit can be off by tens of cm⁻¹, and can hide a weak instability.", "A separate calculation of its harmonic spectrum, by frozen waves, found no imaginary mode at its own wavevectors.", "The remaining notes are on the crystal's structure and ground state.", "Learned potentials relaxed some other structures of this formula and put them higher, and DFT didn't calculate them, so one may still be lower."]}, "run_times": {"this_property": ["Drawing of randomly displaced supercells: 1 s on 4 vCPUs (AMD EPYC).", "r²SCAN+rVV10 single point, 68 runs: from 8 s (30 atoms, 6 k-points) to 20 s (30 atoms, 8 k-points) on 16 vCPUs, summing to 13 min.", "r²SCAN+rVV10 single point, 44 runs: from 15 s (18 atoms, 12 k-points) to 29 s (24 atoms, 2×2×2 k-mesh) on 4 vCPUs (AMD EPYC), summing to 15 min.", "r²SCAN DFPT permittivity and Born charges with their ground state (6 atoms, 72 k-points, further k-points of its own for the field's response): 33 s on 4 vCPUs (AMD EPYC).", "phono3py and FourPhonon, phonon Boltzmann transport with three-phonon scattering and randomly sampled four-phonon processes, after a fit of force constants to given forces (6 atoms, 2,025 three-phonon q-points): 3.8 min on 16 vCPUs (Intel Xeon).", "Together these used 5.5 vCPU-hours."]}}